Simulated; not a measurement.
{"material": "amorphous Sc₀.₈Hf₀.₂O₀.₉₇N₀.₄₂ on 4H-SiC", "family": "amorphous insulators on GaN and silicon carbide", "design": {"channel": "4H-SiC", "host": "Sc", "guest": "Hf", "share": 0.2, "nitrogen": 0.3}, "what": "one periodic stack of amorphous Sc₀.₈Hf₀.₂O₀.₉₇N₀.₄₂ and 4H-SiC(0001), with two interfaces", "formula": "Hf9Sc36C120H24N22O51Si120", "method": "Quenched from the melt with the learned potential PET-MAD, and partly relaxed in r²SCAN with the channel's inner planes held. The barriers use this stack's line-up, HSE06 edges for the channel, and dielectric-dependent PBE0 edges for the vibrating glass. The channel is two mirrored halves, whose backs are capped with hydrogen and face each other across a gap.", "check_against_measurements": {"summary": "Barriers for holes were compared with 18 photoemission values from three groups, mostly of simple oxides on GaN. A change of insulator within one group's values was 0.63 eV off, against 1.03 eV for predicting no change, but among the metal oxides alone it was hardly better than predicting no change. Barriers for electrons failed the same check (1.6 eV off, no better than no change), and oxynitrides, the interface's own dipole and the other properties are unchecked.", "properties": {"barrier for holes": {"bar": "missed, with an error in a change of 0.63 eV, where 0.5 was allowed and predicting no change gives 1.03", "least_change_taken_as_resolved": "0.65 eV"}}, "failed": {"barrier for electrons": "an error in a change of 1.63 eV, against a bar of 0.50 and 1.60 for predicting no change"}}, "known_limit": "Against 12 measured cases on GaN and SiC, ten of this method's conduction edges were within about 0.8 eV, as often high as low. MgO's was about 3 eV too low, and that of an oxide of Al and Ti 1.5 eV too high. So a change in the barrier for electrons between insulators was no better than predicting none.", "caveats": ["By our own rule, a cell is partly crystallised if its cations' strongest Bragg peak is over half a perfect crystal's. Glassy ones have 0.15 to 0.4 of it, and some lie between.", "The hybrid's gaps of these glasses can miss those of real films by about 2 eV either way. Silica's is 9.9 eV against a measured 8.9 (Afanas'ev and Stesmans, 2000), and MgO's barriers on GaN are 2.3 eV for holes and 0.1 for electrons, against a measured 1.2 and 2.8 (Supardan and colleagues, 2019)."], "quench_ps": 13.8, "partly_crystallised": false, "strongest_bragg_peak_of_the_cations": 0.251, "barriers_ev": {"electrons": -0.301, "holes": 1.236}, "r2scan_gap_at_one_k_point_ev": 1.684, "largest_force_left_ev_angstrom": 0.064, "structure_from_learned_potential": {"lattice_angstrom": [[9.228, 5.328, 0.0], [-9.228, 5.328, 0.0], [0.0, 0.0, 46.71]], "sites_fractional": [["Si", 0.9979, 0.4989, 0.588], ["Si", 0.1634, 0.8314, 0.5867], ["Si", 0.9964, 0.9979, 0.5874], ["Si", 0.1612, 0.3304, 0.588], ["Si", 0.3339, 0.6681, 0.587], ["Si", 0.3305, 0.1683, 0.5875], ["Si", 0.4971, 0.5011, 0.588], ["Si", 0.6688, 0.8361, 0.5856], ["Si", 0.4979, 0.0013, 0.588], ["Si", 0.6632, 0.3317, 0.5878], ["Si", 0.8324, 0.6644, 0.5881], ["Si", 0.8299, 0.1647, 0.5865], ["C", 0.1663, 0.6666, 0.574], ["C", 0.3305, 0.0003, 0.5742], ["C", 0.1645, 0.1662, 0.5737], ["C", 0.3297, 0.499, 0.5744], ["C", 0.4993, 0.8351, 0.5736], ["C", 0.4973, 0.334, 0.5742], ["C", 0.666, 0.6658, 0.5739], ["C", 0.8331, 0.0003, 0.5726], ["C", 0.6628, 0.1655, 0.5735], ["C", 0.831, 0.4985, 0.5737], ["C", 0.9976, 0.8312, 0.5738], ["C", 0.9983, 0.333, 0.5735], ["Si", 0.1665, 0.6665, 0.5331], ["Si", 0.3328, 0.0003, 0.5332], ["Si", 0.1663, 0.1668, 0.5332], ["Si", 0.3324, 0.4996, 0.5333], ["Si", 0.4999, 0.834, 0.533], ["Si", 0.4995, 0.3336, 0.5333], ["Si", 0.6668, 0.6661, 0.5332], ["Si", 0.8335, 0.0002, 0.5326], ["Si", 0.6659, 0.1664, 0.5331], ["Si", 0.8327, 0.4996, 0.5333], ["Si", 0.9993, 0.8326, 0.5331], ["Si", 0.9998, 0.3333, 0.5332], ["C", 0.1667, 0.5, 0.5194], ["C", 0.3333, 0.8333, 0.5194], ["C", 0.1667, 1.0, 0.5194], ["C", 0.3333, 0.3333, 0.5194], ["C", 0.5, 0.6667, 0.5194], ["C", 0.5, 0.1667, 0.5194], ["C", 0.6667, 0.5, 0.5194], ["C", 0.8333, 0.8333, 0.5194], ["C", 0.6667, 1.0, 0.5194], ["C", 0.8333, 0.3333, 0.5194], ["C", 0.0, 0.6667, 0.5194], ["C", 0.0, 0.1667, 0.5194], ["Si", 0.1667, 0.5, 0.4789], ["Si", 0.3333, 0.8333, 0.4789], ["Si", 0.1667, 1.0, 0.4789], ["Si", 0.3333, 0.3333, 0.4789], ["Si", 0.5, 0.6667, 0.4789], ["Si", 0.5, 0.1667, 0.4789], ["Si", 0.6667, 0.5, 0.4789], ["Si", 0.8333, 0.8333, 0.4789], ["Si", 0.6667, 1.0, 0.4789], ["Si", 0.8333, 0.3333, 0.4789], ["Si", 0.0, 0.6667, 0.4789], ["Si", 0.0, 0.1667, 0.4789], ["C", 0.1667, 0.6667, 0.4654], ["C", 0.3333, 0.0, 0.4654], ["C", 0.1667, 0.1667, 0.4654], ["C", 0.3333, 0.5, 0.4654], ["C", 0.5, 0.8333, 0.4654], ["C", 0.5, 0.3333, 0.4654], ["C", 0.6667, 0.6667, 0.4654], ["C", 0.8333, 0.0, 0.4654], ["C", 0.6667, 0.1667, 0.4654], ["C", 0.8333, 0.5, 0.4654], ["C", 0.0, 0.8333, 0.4654], ["C", 0.0, 0.3333, 0.4654], ["Si", 0.1667, 0.6667, 0.425], ["Si", 0.3333, 0.0, 0.425], ["Si", 0.1667, 0.1667, 0.425], ["Si", 0.3333, 0.5, 0.425], ["Si", 0.5, 0.8333, 0.425], ["Si", 0.5, 0.3333, 0.425], ["Si", 0.6667, 0.6667, 0.425], ["Si", 0.8333, 0.0, 0.425], ["Si", 0.6667, 0.1667, 0.425], ["Si", 0.8333, 0.5, 0.425], ["Si", 0.0, 0.8333, 0.425], ["Si", 0.0, 0.3333, 0.425], ["C", 1.0, 0.5, 0.4116], ["C", 0.1667, 0.8333, 0.4116], ["C", 0.0, 0.0, 0.4116], ["C", 0.1667, 0.3333, 0.4116], ["C", 0.3333, 0.6667, 0.4116], ["C", 0.3333, 0.1667, 0.4116], ["C", 0.5, 0.5, 0.4116], ["C", 0.6667, 0.8333, 0.4116], ["C", 0.5, 1.0, 0.4116], ["C", 0.6667, 0.3333, 0.4116], ["C", 0.8333, 0.6667, 0.4116], ["C", 0.8333, 0.1667, 0.4116], ["Si", 1.0, 0.5, 0.3711], ["Si", 0.1667, 0.8333, 0.3711], ["Si", 0.0, 0.0, 0.3711], ["Si", 0.1667, 0.3333, 0.3711], ["Si", 0.3333, 0.6667, 0.3711], ["Si", 0.3333, 0.1667, 0.3711], ["Si", 0.5, 0.5, 0.3711], ["Si", 0.6667, 0.8333, 0.3711], ["Si", 0.5, 1.0, 0.3711], ["Si", 0.6667, 0.3333, 0.3711], ["Si", 0.8333, 0.6667, 0.3711], ["Si", 0.8333, 0.1667, 0.3711], ["C", 0.1667, 0.6667, 0.3576], ["C", 0.3333, 0.0, 0.3576], ["C", 0.1667, 0.1667, 0.3576], ["C", 0.3333, 0.5, 0.3576], ["C", 0.5, 0.8333, 0.3576], ["C", 0.5, 0.3333, 0.3576], ["C", 0.6667, 0.6667, 0.3576], ["C", 0.8333, 0.0, 0.3576], ["C", 0.6667, 0.1667, 0.3576], ["C", 0.8333, 0.5, 0.3576], ["C", 0.0, 0.8333, 0.3576], ["C", 0.0, 0.3333, 0.3576], ["H", 0.1667, 0.6667, 0.3347], ["H", 0.3333, 0.0, 0.3347], ["H", 0.1667, 0.1667, 0.3347], ["H", 0.3333, 0.5, 0.3347], ["H", 0.5, 0.8333, 0.3347], ["H", 0.5, 0.3333, 0.3347], ["H", 0.6667, 0.6667, 0.3347], ["H", 0.8333, 0.0, 0.3347], ["H", 0.6667, 0.1667, 0.3347], ["H", 0.8333, 0.5, 0.3347], ["H", 0.0, 0.8333, 0.3347], ["H", 0.0, 0.3333, 0.3347], ["Si", 0.0039, 0.5056, 0.9999], ["Si", 0.1667, 0.8356, 0.9993], ["Si", 0.9985, 0.0031, 0.0005], ["Si", 0.1661, 0.3368, 0.9988], ["Si", 0.3364, 0.6698, 0.0007], ["Si", 0.334, 0.1707, 0.9994], ["Si", 0.504, 0.5034, 0.0011], ["Si", 0.6718, 0.8397, 0.9996], ["Si", 0.4986, 0.0002, 0.9985], ["Si", 0.6665, 0.3361, 0.0016], ["Si", 0.8317, 0.6674, 0.0013], ["Si", 0.8336, 0.1712, 0.9987], ["C", 0.1697, 0.6713, 0.0134], ["C", 0.3322, 0.0021, 0.0123], ["C", 0.1665, 0.1702, 0.0128], ["C", 0.3339, 0.5012, 0.0129], ["C", 0.5026, 0.8356, 0.0133], ["C", 0.5002, 0.3352, 0.0143], ["C", 0.6679, 0.6712, 0.0138], ["C", 0.8343, 0.0053, 0.0136], ["C", 0.6658, 0.1679, 0.0131], ["C", 0.8355, 0.5024, 0.0137], ["C", 0.0004, 0.8354, 0.0132], ["C", 0.0012, 0.3371, 0.0129], ["Si", 0.1673, 0.6677, 0.0539], ["Si", 0.3331, 0.0003, 0.0534], ["Si", 0.1666, 0.1676, 0.0536], ["Si", 0.3331, 0.4999, 0.0538], ["Si", 0.5007, 0.8339, 0.0537], ["Si", 0.4997, 0.3332, 0.0543], ["Si", 0.6668, 0.6677, 0.0542], ["Si", 0.8332, 0.0011, 0.0539], ["Si", 0.6664, 0.1664, 0.0536], ["Si", 0.8339, 0.5002, 0.0541], ["Si", 0.0004, 0.8339, 0.0539], ["Si", 0.0002, 0.3337, 0.0535], ["C", 0.1667, 0.5, 0.0673], ["C", 0.3333, 0.8333, 0.0673], ["C", 0.1667, 1.0, 0.0673], ["C", 0.3333, 0.3333, 0.0673], ["C", 0.5, 0.6667, 0.0673], ["C", 0.5, 0.1667, 0.0673], ["C", 0.6667, 0.5, 0.0673], ["C", 0.8333, 0.8333, 0.0673], ["C", 0.6667, 1.0, 0.0673], ["C", 0.8333, 0.3333, 0.0673], ["C", 0.0, 0.6667, 0.0673], ["C", 0.0, 0.1667, 0.0673], ["Si", 0.1667, 0.5, 0.1078], ["Si", 0.3333, 0.8333, 0.1078], ["Si", 0.1667, 1.0, 0.1078], ["Si", 0.3333, 0.3333, 0.1078], ["Si", 0.5, 0.6667, 0.1078], ["Si", 0.5, 0.1667, 0.1078], ["Si", 0.6667, 0.5, 0.1078], ["Si", 0.8333, 0.8333, 0.1078], ["Si", 0.6667, 1.0, 0.1078], ["Si", 0.8333, 0.3333, 0.1078], ["Si", 0.0, 0.6667, 0.1078], ["Si", 0.0, 0.1667, 0.1078], ["C", 0.1667, 0.6667, 0.1213], ["C", 0.3333, 0.0, 0.1213], ["C", 0.1667, 0.1667, 0.1213], ["C", 0.3333, 0.5, 0.1213], ["C", 0.5, 0.8333, 0.1213], ["C", 0.5, 0.3333, 0.1213], ["C", 0.6667, 0.6667, 0.1213], ["C", 0.8333, 0.0, 0.1213], ["C", 0.6667, 0.1667, 0.1213], ["C", 0.8333, 0.5, 0.1213], ["C", 0.0, 0.8333, 0.1213], ["C", 0.0, 0.3333, 0.1213], ["Si", 0.1667, 0.6667, 0.1617], ["Si", 0.3333, 0.0, 0.1617], ["Si", 0.1667, 0.1667, 0.1617], ["Si", 0.3333, 0.5, 0.1617], ["Si", 0.5, 0.8333, 0.1617], ["Si", 0.5, 0.3333, 0.1617], ["Si", 0.6667, 0.6667, 0.1617], ["Si", 0.8333, 0.0, 0.1617], ["Si", 0.6667, 0.1667, 0.1617], ["Si", 0.8333, 0.5, 0.1617], ["Si", 0.0, 0.8333, 0.1617], ["Si", 0.0, 0.3333, 0.1617], ["C", 1.0, 0.5, 0.1751], ["C", 0.1667, 0.8333, 0.1751], ["C", 0.0, 0.0, 0.1751], ["C", 0.1667, 0.3333, 0.1751], ["C", 0.3333, 0.6667, 0.1751], ["C", 0.3333, 0.1667, 0.1751], ["C", 0.5, 0.5, 0.1751], ["C", 0.6667, 0.8333, 0.1751], ["C", 0.5, 1.0, 0.1751], ["C", 0.6667, 0.3333, 0.1751], ["C", 0.8333, 0.6667, 0.1751], ["C", 0.8333, 0.1667, 0.1751], ["Si", 1.0, 0.5, 0.2156], ["Si", 0.1667, 0.8333, 0.2156], ["Si", 0.0, 0.0, 0.2156], ["Si", 0.1667, 0.3333, 0.2156], ["Si", 0.3333, 0.6667, 0.2156], ["Si", 0.3333, 0.1667, 0.2156], ["Si", 0.5, 0.5, 0.2156], ["Si", 0.6667, 0.8333, 0.2156], ["Si", 0.5, 1.0, 0.2156], ["Si", 0.6667, 0.3333, 0.2156], ["Si", 0.8333, 0.6667, 0.2156], ["Si", 0.8333, 0.1667, 0.2156], ["C", 0.1667, 0.6667, 0.2291], ["C", 0.3333, 0.0, 0.2291], ["C", 0.1667, 0.1667, 0.2291], ["C", 0.3333, 0.5, 0.2291], ["C", 0.5, 0.8333, 0.2291], ["C", 0.5, 0.3333, 0.2291], ["C", 0.6667, 0.6667, 0.2291], ["C", 0.8333, 0.0, 0.2291], ["C", 0.6667, 0.1667, 0.2291], ["C", 0.8333, 0.5, 0.2291], ["C", 0.0, 0.8333, 0.2291], ["C", 0.0, 0.3333, 0.2291], ["H", 0.1667, 0.6667, 0.252], ["H", 0.3333, 0.0, 0.252], ["H", 0.1667, 0.1667, 0.252], ["H", 0.3333, 0.5, 0.252], ["H", 0.5, 0.8333, 0.252], ["H", 0.5, 0.3333, 0.252], ["H", 0.6667, 0.6667, 0.252], ["H", 0.8333, 0.0, 0.252], ["H", 0.6667, 0.1667, 0.252], ["H", 0.8333, 0.5, 0.252], ["H", 0.0, 0.8333, 0.252], ["H", 0.0, 0.3333, 0.252], ["Sc", 0.8567, 0.0254, 0.9347], ["Sc", 0.3296, 0.8305, 0.6489], ["O", 0.683, 0.8498, 0.9642], ["Sc", 0.3622, 0.0395, 0.7501], ["N", 0.1807, 0.6855, 0.6828], ["N", 0.3729, 0.7597, 0.9035], ["N", 0.3176, 0.4893, 0.6874], ["N", 0.2354, 0.4069, 0.8607], ["Sc", 0.491, 0.1706, 0.6521], ["Sc", 0.1839, 0.8637, 0.705], ["O", 0.3513, 0.6835, 0.6229], ["O", 0.9637, 0.3034, 0.6746], ["O", 0.6916, 0.9796, 0.7363], ["N", 0.6544, 0.3249, 0.6248], ["O", 0.6783, 0.9144, 0.7938], ["O", 0.669, 0.8365, 0.6208], ["Sc", 0.6486, 0.0729, 0.7681], ["O", 0.5006, 0.8338, 0.6746], ["O", 0.1544, 0.1652, 0.6723], ["O", 0.388, 0.91, 0.7232], ["Hf", 0.5544, 0.8436, 0.8784], ["O", 0.4854, 0.4174, 0.8096], ["N", 0.7533, 0.3348, 0.9078], ["Sc", 0.515, 0.8398, 0.9421], ["Sc", 0.982, 0.8238, 0.9424], ["O", 0.5067, 0.6695, 0.7317], ["O", 0.1024, 0.5276, 0.9106], ["O", 0.6667, 0.344, 0.9662], ["O", 0.465, 0.6398, 0.788], ["N", 0.9566, 0.2019, 0.9054], ["Sc", 0.316, 0.4928, 0.7568], ["N", 0.1089, 0.8021, 0.7529], ["Sc", 0.2228, 0.5912, 0.8743], ["O", 0.3291, 0.1699, 0.6238], ["Sc", 0.6745, 0.7821, 0.7574], ["Hf", 0.2055, 0.7201, 0.7751], ["O", 0.4089, 0.9113, 0.7835], ["N", 0.5, 0.3455, 0.6771], ["O", 0.6622, 0.0106, 0.9127], ["N", 0.9948, 0.5032, 0.6244], ["O", 0.2237, 0.608, 0.7431], ["Hf", 0.7156, 0.3588, 0.7092], ["O", 0.1644, 0.4071, 0.7922], ["O", 0.6629, 0.7583, 0.8984], ["O", 0.0211, 0.5192, 0.9648], ["O", 0.228, 0.0612, 0.7246], ["Sc", 0.4746, 0.8003, 0.8123], ["N", 0.496, 0.9933, 0.9624], ["Hf", 0.8357, 0.3306, 0.6445], ["O", 0.3359, 0.1874, 0.9645], ["Sc", 0.8581, 0.8219, 0.8774], ["O", 0.0003, 0.5464, 0.7864], ["O", 0.1556, 0.318, 0.6236], ["O", 0.8865, 0.6573, 0.9125], ["Sc", 0.3532, 0.3503, 0.9435], ["Sc", 0.8597, 0.5215, 0.8806], ["O", 0.8358, 0.6589, 0.6237], ["O", 0.3184, 0.9907, 0.6703], ["Sc", 0.6542, 0.617, 0.8189], ["Sc", 0.1548, 0.001, 0.6469], ["Sc", 0.5464, 0.5551, 0.8785], ["O", 0.6561, 0.6651, 0.6754], ["O", 0.4826, 0.9998, 0.6234], ["Sc", 0.0942, 0.4631, 0.6989], ["Sc", 0.9841, 0.3663, 0.7608], ["O", 0.5134, 0.5007, 0.966], ["O", 0.1063, 0.3248, 0.7331], ["N", 0.8381, 0.18, 0.962], ["N", 0.5767, 0.2184, 0.7546], ["N", 0.9219, 0.0001, 0.8502], ["O", 0.8289, 0.9989, 0.6799], ["O", 0.5106, 0.4289, 0.9131], ["O", 0.9656, 0.9413, 0.9114], ["O", 0.3397, 0.6737, 0.965], ["Sc", 0.81, 0.0652, 0.8234], ["O", 0.9865, 0.9926, 0.9655], ["Sc", 0.8424, 0.8282, 0.6912], ["Sc", 0.2187, 0.2347, 0.7144], ["O", 0.6325, 0.0147, 0.8505], ["Sc", 0.7717, 0.1847, 0.8839], ["Hf", 0.8922, 0.6401, 0.7511], ["O", 0.0287, 0.5572, 0.857], ["Sc", 0.5075, 0.5053, 0.7053], ["N", 0.492, 0.5095, 0.6252], ["Hf", 0.0511, 0.2038, 0.8684], ["Sc", 0.368, 0.7172, 0.7081], ["Sc", 0.001, 0.6564, 0.6507], ["Hf", 0.9705, 0.1402, 0.648], ["O", 0.8231, 0.662, 0.9661], ["N", 0.9054, 0.4496, 0.7304], ["N", 0.7359, 0.6004, 0.8591], ["Sc", 0.32, 0.354, 0.6524], ["O", 0.2529, 0.6563, 0.8207], ["Sc", 0.9992, 0.3541, 0.9373], ["N", 0.7396, 0.6168, 0.7808], ["O", 0.1615, 0.8273, 0.6233], ["O", 0.1707, 0.3454, 0.9627], ["Sc", 0.6998, 0.4958, 0.9364], ["Hf", 0.5599, 0.3973, 0.7675], ["Sc", 0.6618, 0.01, 0.6953], ["O", 0.839, 0.2113, 0.7881], ["O", 0.8393, 0.7916, 0.7326], ["Sc", 0.3339, 0.4811, 0.8211], ["O", 0.8247, 0.4918, 0.6738], ["N", 0.3914, 0.3644, 0.7432], ["Sc", 0.6561, 0.1747, 0.9431], ["N", 0.9968, 0.999, 0.6236], ["O", 0.152, 0.8233, 0.9632], ["N", 0.8306, 0.1653, 0.6228], ["O", 0.6601, 0.1858, 0.6811], ["O", 0.0192, 0.8354, 0.6769], ["Hf", 0.527, 0.695, 0.6457], ["Sc", 0.0406, 0.4618, 0.8215], ["Sc", 0.6603, 0.4973, 0.6475], ["O", 0.6793, 0.5036, 0.7292], ["O", 0.9179, 0.2608, 0.8476], ["N", 0.5037, 0.6828, 0.8476], ["Sc", 0.1977, 0.6844, 0.9383]]}, "structure_after_r2scan": {"lattice_angstrom": [[9.228, 5.328, 0.0], [-9.228, 5.328, 0.0], [0.0, 0.0, 46.71]], "sites_fractional": [["Si", 0.9982, 0.4967, 0.5875], ["Si", 0.164, 0.8293, 0.5865], ["Si", 0.9973, 0.9961, 0.5871], ["Si", 0.1617, 0.3282, 0.5878], ["Si", 0.3348, 0.6658, 0.5865], ["Si", 0.331, 0.1659, 0.5873], ["Si", 0.4975, 0.4988, 0.5876], ["Si", 0.6692, 0.834, 0.5852], ["Si", 0.4983, 0.9988, 0.5875], ["Si", 0.6637, 0.3292, 0.5874], ["Si", 0.8328, 0.6625, 0.5877], ["Si", 0.8311, 0.1626, 0.5861], ["C", 0.1672, 0.6649, 0.574], ["C", 0.3308, 0.9984, 0.5741], ["C", 0.1653, 0.1645, 0.5736], ["C", 0.33, 0.4969, 0.5742], ["C", 0.5, 0.8332, 0.5733], ["C", 0.4978, 0.3319, 0.574], ["C", 0.6665, 0.6643, 0.5737], ["C", 0.8336, 0.9983, 0.5724], ["C", 0.6636, 0.1633, 0.5734], ["C", 0.8312, 0.4968, 0.5735], ["C", 0.9982, 0.8293, 0.5737], ["C", 0.9991, 0.3313, 0.5733], ["Si", 0.1666, 0.6661, 0.5331], ["Si", 0.3328, 0.9999, 0.5332], ["Si", 0.1664, 0.1664, 0.5332], ["Si", 0.3324, 0.4991, 0.5332], ["Si", 0.5, 0.8337, 0.5329], ["Si", 0.4996, 0.3332, 0.5332], ["Si", 0.6668, 0.6657, 0.5331], ["Si", 0.8337, 0.9999, 0.5325], ["Si", 0.666, 0.166, 0.533], ["Si", 0.8327, 0.4992, 0.5332], ["Si", 0.9994, 0.8324, 0.5331], ["Si", 0.0, 0.3331, 0.5331], ["C", 0.1667, 0.5, 0.5194], ["C", 0.3333, 0.8333, 0.5194], ["C", 0.1667, 1.0, 0.5194], ["C", 0.3333, 0.3333, 0.5194], ["C", 0.5, 0.6667, 0.5194], ["C", 0.5, 0.1667, 0.5194], ["C", 0.6667, 0.5, 0.5194], ["C", 0.8333, 0.8333, 0.5194], ["C", 0.6667, 1.0, 0.5194], ["C", 0.8333, 0.3333, 0.5194], ["C", 0.0, 0.6667, 0.5194], ["C", 0.0, 0.1667, 0.5194], ["Si", 0.1667, 0.5, 0.4789], ["Si", 0.3333, 0.8333, 0.4789], ["Si", 0.1667, 1.0, 0.4789], ["Si", 0.3333, 0.3333, 0.4789], ["Si", 0.5, 0.6667, 0.4789], ["Si", 0.5, 0.1667, 0.4789], ["Si", 0.6667, 0.5, 0.4789], ["Si", 0.8333, 0.8333, 0.4789], ["Si", 0.6667, 1.0, 0.4789], ["Si", 0.8333, 0.3333, 0.4789], ["Si", 0.0, 0.6667, 0.4789], ["Si", 0.0, 0.1667, 0.4789], ["C", 0.1667, 0.6667, 0.4654], ["C", 0.3333, 0.0, 0.4654], ["C", 0.1667, 0.1667, 0.4654], ["C", 0.3333, 0.5, 0.4654], ["C", 0.5, 0.8333, 0.4654], ["C", 0.5, 0.3333, 0.4654], ["C", 0.6667, 0.6667, 0.4654], ["C", 0.8333, 0.0, 0.4654], ["C", 0.6667, 0.1667, 0.4654], ["C", 0.8333, 0.5, 0.4654], ["C", 0.0, 0.8333, 0.4654], ["C", 0.0, 0.3333, 0.4654], ["Si", 0.1667, 0.6667, 0.425], ["Si", 0.3333, 0.0, 0.425], ["Si", 0.1667, 0.1667, 0.425], ["Si", 0.3333, 0.5, 0.425], ["Si", 0.5, 0.8333, 0.425], ["Si", 0.5, 0.3333, 0.425], ["Si", 0.6667, 0.6667, 0.425], ["Si", 0.8333, 0.0, 0.425], ["Si", 0.6667, 0.1667, 0.425], ["Si", 0.8333, 0.5, 0.425], ["Si", 0.0, 0.8333, 0.425], ["Si", 0.0, 0.3333, 0.425], ["C", 1.0, 0.5, 0.4116], ["C", 0.1667, 0.8333, 0.4116], ["C", 0.0, 0.0, 0.4116], ["C", 0.1667, 0.3333, 0.4116], ["C", 0.3333, 0.6667, 0.4116], ["C", 0.3333, 0.1667, 0.4116], ["C", 0.5, 0.5, 0.4116], ["C", 0.6667, 0.8333, 0.4116], ["C", 0.5, 1.0, 0.4116], ["C", 0.6667, 0.3333, 0.4116], ["C", 0.8333, 0.6667, 0.4116], ["C", 0.8333, 0.1667, 0.4116], ["Si", 1.0, 0.5, 0.3711], ["Si", 0.1667, 0.8333, 0.3711], ["Si", 0.0, 0.0, 0.3711], ["Si", 0.1667, 0.3333, 0.3711], ["Si", 0.3333, 0.6667, 0.3711], ["Si", 0.3333, 0.1667, 0.3711], ["Si", 0.5, 0.5, 0.3711], ["Si", 0.6667, 0.8333, 0.3711], ["Si", 0.5, 1.0, 0.3711], ["Si", 0.6667, 0.3333, 0.3711], ["Si", 0.8333, 0.6667, 0.3711], ["Si", 0.8333, 0.1667, 0.3711], ["C", 0.1667, 0.6667, 0.3576], ["C", 0.3333, 0.0, 0.3576], ["C", 0.1667, 0.1667, 0.3576], ["C", 0.3333, 0.5, 0.3576], ["C", 0.5, 0.8333, 0.3576], ["C", 0.5, 0.3333, 0.3576], ["C", 0.6667, 0.6667, 0.3576], ["C", 0.8333, 0.0, 0.3576], ["C", 0.6667, 0.1667, 0.3576], ["C", 0.8333, 0.5, 0.3576], ["C", 0.0, 0.8333, 0.3576], ["C", 0.0, 0.3333, 0.3576], ["H", 0.1667, 0.6667, 0.3347], ["H", 0.3333, 0.0, 0.3347], ["H", 0.1667, 0.1667, 0.3347], ["H", 0.3333, 0.5, 0.3347], ["H", 0.5, 0.8333, 0.3347], ["H", 0.5, 0.3333, 0.3347], ["H", 0.6667, 0.6667, 0.3347], ["H", 0.8333, 0.0, 0.3347], ["H", 0.6667, 0.1667, 0.3347], ["H", 0.8333, 0.5, 0.3347], ["H", 0.0, 0.8333, 0.3347], ["H", 0.0, 0.3333, 0.3347], ["Si", 0.0037, 0.5039, 0.9997], ["Si", 0.1674, 0.8343, 0.9992], ["Si", 0.9986, 0.0017, 0.0004], ["Si", 0.1674, 0.3354, 0.9989], ["Si", 0.3356, 0.6681, 0.0005], ["Si", 0.3344, 0.1693, 0.9993], ["Si", 0.5042, 0.5026, 0.001], ["Si", 0.6715, 0.8378, 0.9994], ["Si", 0.4984, 0.0001, 0.9983], ["Si", 0.667, 0.3356, 0.0013], ["Si", 0.8319, 0.6666, 0.0009], ["Si", 0.8345, 0.1694, 0.9985], ["C", 0.1692, 0.6697, 0.0133], ["C", 0.3324, 0.0012, 0.0123], ["C", 0.1668, 0.1687, 0.0126], ["C", 0.3345, 0.5006, 0.0129], ["C", 0.5023, 0.8347, 0.0129], ["C", 0.5005, 0.3344, 0.0141], ["C", 0.6683, 0.6702, 0.0137], ["C", 0.8343, 0.0034, 0.0135], ["C", 0.6666, 0.1676, 0.0128], ["C", 0.8357, 0.5018, 0.0134], ["C", 0.0008, 0.8343, 0.0129], ["C", 0.0019, 0.336, 0.0126], ["Si", 0.1671, 0.6674, 0.0538], ["Si", 0.3331, 0.0001, 0.0533], ["Si", 0.1665, 0.1672, 0.0535], ["Si", 0.3332, 0.4998, 0.0537], ["Si", 0.5006, 0.8337, 0.0536], ["Si", 0.4997, 0.333, 0.0541], ["Si", 0.6668, 0.6675, 0.054], ["Si", 0.8332, 0.0007, 0.0538], ["Si", 0.6665, 0.1663, 0.0535], ["Si", 0.8339, 0.5001, 0.054], ["Si", 0.0003, 0.8335, 0.0537], ["Si", 0.0003, 0.3334, 0.0534], ["C", 0.1667, 0.5, 0.0673], ["C", 0.3333, 0.8333, 0.0673], ["C", 0.1667, 1.0, 0.0673], ["C", 0.3333, 0.3333, 0.0673], ["C", 0.5, 0.6667, 0.0673], ["C", 0.5, 0.1667, 0.0673], ["C", 0.6667, 0.5, 0.0673], ["C", 0.8333, 0.8333, 0.0673], ["C", 0.6667, 1.0, 0.0673], ["C", 0.8333, 0.3333, 0.0673], ["C", 0.0, 0.6667, 0.0673], ["C", 0.0, 0.1667, 0.0673], ["Si", 0.1667, 0.5, 0.1078], ["Si", 0.3333, 0.8333, 0.1078], ["Si", 0.1667, 1.0, 0.1078], ["Si", 0.3333, 0.3333, 0.1078], ["Si", 0.5, 0.6667, 0.1078], ["Si", 0.5, 0.1667, 0.1078], ["Si", 0.6667, 0.5, 0.1078], ["Si", 0.8333, 0.8333, 0.1078], ["Si", 0.6667, 1.0, 0.1078], ["Si", 0.8333, 0.3333, 0.1078], ["Si", 0.0, 0.6667, 0.1078], ["Si", 0.0, 0.1667, 0.1078], ["C", 0.1667, 0.6667, 0.1213], ["C", 0.3333, 0.0, 0.1213], ["C", 0.1667, 0.1667, 0.1213], ["C", 0.3333, 0.5, 0.1213], ["C", 0.5, 0.8333, 0.1213], ["C", 0.5, 0.3333, 0.1213], ["C", 0.6667, 0.6667, 0.1213], ["C", 0.8333, 0.0, 0.1213], ["C", 0.6667, 0.1667, 0.1213], ["C", 0.8333, 0.5, 0.1213], ["C", 0.0, 0.8333, 0.1213], ["C", 0.0, 0.3333, 0.1213], ["Si", 0.1667, 0.6667, 0.1617], ["Si", 0.3333, 0.0, 0.1617], ["Si", 0.1667, 0.1667, 0.1617], ["Si", 0.3333, 0.5, 0.1617], ["Si", 0.5, 0.8333, 0.1617], ["Si", 0.5, 0.3333, 0.1617], ["Si", 0.6667, 0.6667, 0.1617], ["Si", 0.8333, 0.0, 0.1617], ["Si", 0.6667, 0.1667, 0.1617], ["Si", 0.8333, 0.5, 0.1617], ["Si", 0.0, 0.8333, 0.1617], ["Si", 0.0, 0.3333, 0.1617], ["C", 1.0, 0.5, 0.1751], ["C", 0.1667, 0.8333, 0.1751], ["C", 0.0, 0.0, 0.1751], ["C", 0.1667, 0.3333, 0.1751], ["C", 0.3333, 0.6667, 0.1751], ["C", 0.3333, 0.1667, 0.1751], ["C", 0.5, 0.5, 0.1751], ["C", 0.6667, 0.8333, 0.1751], ["C", 0.5, 1.0, 0.1751], ["C", 0.6667, 0.3333, 0.1751], ["C", 0.8333, 0.6667, 0.1751], ["C", 0.8333, 0.1667, 0.1751], ["Si", 1.0, 0.5, 0.2156], ["Si", 0.1667, 0.8333, 0.2156], ["Si", 0.0, 0.0, 0.2156], ["Si", 0.1667, 0.3333, 0.2156], ["Si", 0.3333, 0.6667, 0.2156], ["Si", 0.3333, 0.1667, 0.2156], ["Si", 0.5, 0.5, 0.2156], ["Si", 0.6667, 0.8333, 0.2156], ["Si", 0.5, 1.0, 0.2156], ["Si", 0.6667, 0.3333, 0.2156], ["Si", 0.8333, 0.6667, 0.2156], ["Si", 0.8333, 0.1667, 0.2156], ["C", 0.1667, 0.6667, 0.2291], ["C", 0.3333, 0.0, 0.2291], ["C", 0.1667, 0.1667, 0.2291], ["C", 0.3333, 0.5, 0.2291], ["C", 0.5, 0.8333, 0.2291], ["C", 0.5, 0.3333, 0.2291], ["C", 0.6667, 0.6667, 0.2291], ["C", 0.8333, 0.0, 0.2291], ["C", 0.6667, 0.1667, 0.2291], ["C", 0.8333, 0.5, 0.2291], ["C", 0.0, 0.8333, 0.2291], ["C", 0.0, 0.3333, 0.2291], ["H", 0.1667, 0.6667, 0.252], ["H", 0.3333, 0.0, 0.252], ["H", 0.1667, 0.1667, 0.252], ["H", 0.3333, 0.5, 0.252], ["H", 0.5, 0.8333, 0.252], ["H", 0.5, 0.3333, 0.252], ["H", 0.6667, 0.6667, 0.252], ["H", 0.8333, 0.0, 0.252], ["H", 0.6667, 0.1667, 0.252], ["H", 0.8333, 0.5, 0.252], ["H", 0.0, 0.8333, 0.252], ["H", 0.0, 0.3333, 0.252], ["Sc", 0.8541, 0.0183, 0.9349], ["Sc", 0.3317, 0.8256, 0.6483], ["O", 0.6809, 0.8463, 0.9638], ["Sc", 0.3699, 0.0274, 0.7493], ["N", 0.1832, 0.6786, 0.6823], ["N", 0.3734, 0.7508, 0.9038], ["N", 0.3229, 0.4854, 0.6875], ["N", 0.223, 0.3908, 0.8591], ["Sc", 0.4921, 0.1649, 0.6518], ["Sc", 0.1875, 0.8567, 0.7044], ["O", 0.3543, 0.6797, 0.6224], ["O", 0.9669, 0.3002, 0.6741], ["O", 0.6968, 0.9694, 0.7367], ["N", 0.656, 0.3204, 0.6245], ["O", 0.6833, 0.9011, 0.794], ["O", 0.6701, 0.8332, 0.6204], ["Sc", 0.6538, 0.0607, 0.7687], ["O", 0.5005, 0.8255, 0.674], ["O", 0.1552, 0.1597, 0.6724], ["O", 0.4007, 0.9069, 0.7213], ["Hf", 0.5566, 0.8334, 0.8792], ["O", 0.494, 0.4045, 0.8098], ["N", 0.7532, 0.3314, 0.9072], ["Sc", 0.5112, 0.8381, 0.9428], ["Sc", 0.9889, 0.827, 0.9426], ["O", 0.5121, 0.6628, 0.7319], ["O", 0.0983, 0.5183, 0.9103], ["O", 0.6687, 0.3423, 0.9658], ["O", 0.4754, 0.6277, 0.7892], ["N", 0.9511, 0.1951, 0.9055], ["Sc", 0.3252, 0.4863, 0.7572], ["N", 0.1156, 0.7911, 0.7523], ["Sc", 0.226, 0.5787, 0.8751], ["O", 0.3295, 0.1652, 0.6236], ["Sc", 0.6793, 0.773, 0.7577], ["Hf", 0.2102, 0.7094, 0.7755], ["O", 0.4165, 0.9006, 0.7827], ["N", 0.4996, 0.3398, 0.6765], ["O", 0.6596, 0.0045, 0.9125], ["N", 0.9925, 0.4982, 0.624], ["O", 0.2314, 0.601, 0.7433], ["Hf", 0.7214, 0.3501, 0.7093], ["O", 0.1733, 0.3984, 0.7922], ["O", 0.6746, 0.7556, 0.8979], ["O", 0.0198, 0.5145, 0.9644], ["O", 0.235, 0.0528, 0.7247], ["Sc", 0.4797, 0.7897, 0.8133], ["N", 0.4958, 0.9946, 0.962], ["Hf", 0.837, 0.3254, 0.6443], ["O", 0.3372, 0.1854, 0.9644], ["Sc", 0.8706, 0.8174, 0.8777], ["O", 0.006, 0.5337, 0.7861], ["O", 0.1564, 0.3141, 0.6234], ["O", 0.9044, 0.6617, 0.9125], ["Sc", 0.3566, 0.3486, 0.9435], ["Sc", 0.8773, 0.5206, 0.8819], ["O", 0.8357, 0.6551, 0.6234], ["O", 0.3192, 0.9846, 0.6699], ["Sc", 0.6623, 0.6059, 0.8184], ["Sc", 0.1555, 0.9959, 0.647], ["Sc", 0.5626, 0.5526, 0.879], ["O", 0.6601, 0.66, 0.675], ["O", 0.4827, 0.9957, 0.623], ["Sc", 0.0984, 0.4557, 0.699], ["Sc", 0.9911, 0.3552, 0.7608], ["O", 0.5132, 0.4998, 0.9659], ["O", 0.1151, 0.3175, 0.733], ["N", 0.8378, 0.1751, 0.9616], ["N", 0.585, 0.2083, 0.7532], ["N", 0.9256, 0.9895, 0.8497], ["O", 0.8239, 0.9909, 0.6799], ["O", 0.516, 0.425, 0.9133], ["O", 0.9768, 0.9462, 0.9108], ["O", 0.3368, 0.6711, 0.9648], ["Sc", 0.8132, 0.0536, 0.8235], ["O", 0.9865, 0.9909, 0.9653], ["Sc", 0.844, 0.8233, 0.6914], ["Sc", 0.2275, 0.2273, 0.7144], ["O", 0.6274, 0.9929, 0.849], ["Sc", 0.769, 0.1784, 0.8838], ["Hf", 0.8993, 0.6298, 0.751], ["O", 0.0397, 0.5537, 0.8562], ["Sc", 0.5147, 0.5001, 0.7051], ["N", 0.494, 0.5054, 0.6249], ["Hf", 0.0478, 0.19, 0.8695], ["Sc", 0.3703, 0.7059, 0.7076], ["Sc", 0.0007, 0.6513, 0.6505], ["Hf", 0.9683, 0.1324, 0.6483], ["O", 0.8259, 0.6628, 0.9655], ["N", 0.9133, 0.4402, 0.7298], ["N", 0.7499, 0.5968, 0.8591], ["Sc", 0.3203, 0.3491, 0.652], ["O", 0.2585, 0.6481, 0.8192], ["Sc", 0.0039, 0.3475, 0.9382], ["N", 0.7469, 0.6056, 0.7808], ["O", 0.1619, 0.8231, 0.6231], ["O", 0.174, 0.3431, 0.9626], ["Sc", 0.7054, 0.4949, 0.9367], ["Hf", 0.5672, 0.3859, 0.7673], ["Sc", 0.6544, 0.9994, 0.6962], ["O", 0.8458, 0.1984, 0.7881], ["O", 0.843, 0.7795, 0.7326], ["Sc", 0.3402, 0.4659, 0.8213], ["O", 0.8257, 0.4856, 0.6738], ["N", 0.3999, 0.3574, 0.7435], ["Sc", 0.6577, 0.173, 0.9431], ["N", 0.9994, 0.9964, 0.6234], ["O", 0.1552, 0.8216, 0.963], ["N", 0.8341, 0.1626, 0.6225], ["O", 0.6617, 0.1786, 0.6809], ["O", 0.0207, 0.8298, 0.677], ["Hf", 0.5307, 0.6918, 0.6452], ["Sc", 0.0491, 0.451, 0.8218], ["Sc", 0.6625, 0.4928, 0.6471], ["O", 0.6848, 0.4935, 0.7293], ["O", 0.9146, 0.2463, 0.848], ["N", 0.4989, 0.666, 0.8492], ["Sc", 0.192, 0.6766, 0.9381]]}, "definitions": "The barrier for holes is the channel's valence edge less the insulator's, and that for electrons is the insulator's conduction edge less the channel's. By our own rule, the glass's valence edge passes over one filled level for every 20 anions, which in oxides usually puts it 0.2 to 0.7 eV under the highest, and with nitrogen can put it further. Its conduction edge passes over up to as many empty levels that are spread over fewer than ten atoms.", "run_times": ["r²SCAN and HSE06 on the channel's crystal (8 atoms): 8 s on 16 vCPUs (Intel Xeon).", "melt, quench and vibrations of the glass with PET-MAD, 6 runs (108 atoms): 2,408 to 2,634 s each on 4 vCPUs (AMD EPYC).", "r²SCAN relaxation of the glass in the DFT code, 6 runs (108 atoms): 141 to 723 s each on 16 vCPUs (AMD EPYC, Intel Xeon).", "levels of the glass in the DFT code, once with HSE06 and twice with dielectric-dependent PBE0, 6 runs (108 atoms): 315 to 1,422 s each on 16 vCPUs (AMD EPYC, Intel Xeon).", "melt and quench of the insulator on the channel with PET-MAD, 10 runs (286 atoms): 1,500 to 2,604 s each on 16 vCPUs (AMD EPYC).", "r²SCAN relaxation of the stack in the DFT code, 10 runs (382 atoms): 247 to 513 s each on 16 vCPUs (AMD EPYC, Intel Xeon)."]}